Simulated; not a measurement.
{"formula": "Ba2YCu3O6F", "space_group": "Pmmm", "property": "magnetic ground state among collinear orders", "method": {"name": "r²SCAN", "program": "dft", "known_error": "On insulators without a U in our tests, it told rightly whether a magnet has a net moment or is an antiferromagnet in 124 of 135, missed measured ordered moments by 0.4 μB on average, and gave an order to 9 of 22 that really have none. Its competing phases and elements may have used any of our builds. Put on one zero, their energies agreed within 0.13 meV per atom in nine of ten, but about one magnetic run in fifty ended in another state."}, "notes": ["The moments are spins alone, and a site's is that within a sphere whose radius is about 0.4 of its atom's shortest bond.", "A label such as Cu1 counts that element's sites, in the structure's order.", "r²SCAN binds monovalent Cu in oxides too weakly against divalent Cu and the metal, by about 0.1 eV for each Cu atom in our test against measurement. So it makes Cu₂O unstable against CuO and Cu, though the real one is stable."], "caution": "Some of these results are doubtful; see the notes after them.", "values": {"magnetic_order": "antiferromagnetic", "kind_of_order_is_decided_in_this_method": true, "net_moment_μB_per_formula_unit": 0.0, "site_moments_μB": {"Cu1": [0.49, -0.49], "Cu2": [0.51, -0.51], "O3": [0.04, -0.04]}, "list_of_orders": [{"order": "the ground state's order (spins opposed in all of the Cu2–Cu2 pairs at 3.26 Å, all of the Cu1–Cu1 pairs at 3.80 Å, all of the Cu2–Cu2 pairs at 3.80 Å, all of the Cu1–Cu1 pairs at 3.93 Å, all of the Cu2–Cu2 pairs at 3.93 Å and none of the Cu1–Cu2 pairs at 4.29 Å)", "energy_meV_per_magnetic_atom": -77}, {"order": "spins opposed in all of the Cu2–Cu2 pairs at 3.26 Å, all of the Cu1–Cu1 pairs at 3.80 Å, all of the Cu2–Cu2 pairs at 3.80 Å, all of the Cu1–Cu1 pairs at 3.93 Å, all of the Cu2–Cu2 pairs at 3.93 Å and all of the Cu1–Cu2 pairs at 4.29 Å", "energy_meV_per_magnetic_atom": -72}, {"order": "spins opposed in none of the Cu2–Cu2 pairs at 3.26 Å, all of the Cu1–Cu1 pairs at 3.80 Å, all of the Cu2–Cu2 pairs at 3.80 Å, all of the Cu1–Cu1 pairs at 3.93 Å, all of the Cu2–Cu2 pairs at 3.93 Å and none of the Cu1–Cu2 pairs at 4.29 Å", "energy_meV_per_magnetic_atom": -72}, {"order": "parallel spins (no moment on Cu)", "energy_meV_per_magnetic_atom": 0}]}, "structure": {"cell": {"a": 3.802, "b": 3.937, "c": 11.857}, "sites": [["Ba", "2q", 0, 0, 0.305], ["Y", "1a", 0, 0, 0], ["Cu", "1h", 0.5, 0.5, 0.5], ["Cu", "2t", 0.5, 0.5, 0.1371], ["O", "2r", 0, 0.5, 0.1195], ["O", "2s", 0.5, 0, 0.1217], ["O", "2t", 0.5, 0.5, 0.3439], ["F", "1d", 0.5, 0, 0.5]], "relaxed_in": "r²SCAN", "starting_structure": "a calculated one from the Alexandria database"}, "ground_state": {"method": "r²SCAN", "program": "dft", "energy_above_hull_meV_per_atom": 65}, "notes_on_the_results": {"notes": ["By their coarse meshes of k-points, the list's energies can be several meV off.", "Spins are opposed in all of the Cu2–Cu2 pairs at 3.25 Å and in all of the Cu1–Cu1 pairs at 3.80 Å. The pairs that O or F bridges at over 140° are Cu–O–Cu at 3.80 Å (167°) and 3.94 Å (169°), all opposed; Cu–F–Cu at 3.94 Å (180°), all opposed; and Cu–O–Cu at 4.30 Å (180°), all parallel.", "This is the lowest state found from 20 collinear starts. The list's distances and energies, per Cu, are from rougher runs with fewer k-points, on the structure relaxed from parallel spins. With the two compared states relaxed and with the full k-points, this state lies 75 meV per Cu below the state without moments. The list leaves out further states, from −67 up. In the list, the state at 0 is a metal.", "Without a U, the gap in r²SCAN of a compound with moments on an open d shell can be several times too narrow."]}}